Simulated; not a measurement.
{"formula": "CuAl5Se8", "space_group": "P-42m", "property": "refractive index and optical absorption", "method": {"name": "r²SCAN by independent particles, moved to HSE06's gap, without excitons, local fields, phonons or spin–orbit coupling", "program": "dft", "known_error": "In our tests on 54 crystals with direct gaps over 1.2 eV, it missed the refractive index measured below the gap by 3% on average, while Abbe numbers were about a quarter too high, and absorption near the edge was often only half the measured."}, "notes": ["The onsets share the error of HSE06's gap. In our tests on 80 compounds of Cu or Ag, HSE06 missed the measured gap by 0.35 eV on average, and was usually too narrow.", "The remaining notes are on the crystal's structure and ground state.", "r²SCAN puts Cu's and Ag's filled d levels too high, so such a compound's gap is typically 0.6 to 1.1 eV too narrow, and can close."], "caution": "The crystal's structure or ground state is in some doubt; see the notes after the results.", "structure": {"cell": {"a": 5.46, "c": 11.188}, "sites": [["Cu", "1a", 0, 0, 0], ["Al", "1b", 0.5, 0.5, 0.5], ["Al", "4m", 0, 0.5, 0.2462], ["Se", "4n", 0.2391, 0.2391, 0.3827], ["Se", "4n", 0.2575, 0.2575, 0.8759]], "relaxed_in": "r²SCAN", "starting_structure": "a guess, made by putting other elements into another crystal's structure, and relaxing or resizing it with learned potentials"}, "values": {"refractive_index_at_long_wavelengths": 2.4, "electronic_permittivity": 5.74, "refractive_index_at_589_nm": 2.53, "refractive_index_at_589_nm_by_polarisation": {"across c": 2.51, "along c": 2.59}, "birefringence_at_long_wavelengths": 0.061, "birefringence_at_589_nm": 0.082, "abbe_number": null, "onset_of_direct_absorption_at_1_per_μm_eV": 2.63, "onset_above_band_gap_eV": 0.41, "onset_of_direct_absorption_at_10_per_μm_eV": 3.61, "direct_absorption_at_589_nm_per_μm": 0, "efficiency_of_an_ideal_solar_cell_0.5_μm_thick_by_direct_absorption_percent": 9.1}, "ground_state": {"method": "r²SCAN", "program": "dft", "energy_above_hull_meV_per_atom": 8, "magnetic_order": "none"}, "notes_on_the_results": {"notes": ["Every transition is moved up by 0.65 eV, which makes the least direct gap 2.45 eV, as in HSE06. The band gap in HSE06 is 2.22 eV, and without phonons nothing is absorbed between the two.", "The transition across r²SCAN's least direct gap, at Γ, is allowed: its Kane energy 2|p|²/m is 1.35 eV, as a mean over polarisations (2.0 across c and 0.00 along c). That is summed over the 2 transitions within about 0.03 eV of the lowest.", "Some polarisation reaches 1 per μm at 2.53 eV, and at 2.71 eV all of them do, a spread of 0.18 eV. By axis, it is first reached at 2.53 eV across c and 2.71 eV along c.", "Up to 9 eV, the mean ε₂, smoothed by 0.1 eV, has a peak of 12 at 7.0 eV.", "The mean index rises by 0.1423 from 656 to 486 nm, for an Abbe number of 10.8, which doesn't count, since the crystal absorbs at or near those wavelengths.", "Sunlight (AM1.5G) offers 10.3 mA/cm² above the band gap of 2.22 eV, of which a film 500 nm thick on a mirror, with no reflection at its front, absorbs 5.2 by direct transitions. With only the radiative loss of a perfect absorber with that gap, a film's efficiency would be 9.1%.", "The remaining notes are on the crystal's structure and ground state.", "The crystal lies 8 meV per atom above another structure of this formula, one built by analogy with a form of CuIn₅Te₈, in space group C2."]}, "run_times": {"this_property": ["HSE06 single point with band energies (14 atoms, 36 k-points, bands at 3 k-points): 26 s on 16 vCPUs (AMD EPYC).", "r²SCAN single point with independent-particle optics (14 atoms, 75 k-points, 143 bands, k·p interpolation between the k-points): 55 s on 4 vCPUs (AMD EPYC).", "r²SCAN single point with independent-particle optics (14 atoms, 75 k-points, 1 k-point for the optics, 25 empty bands): 26 s on 4 vCPUs (AMD EPYC).", "Together these used 12 vCPU-minutes."]}}